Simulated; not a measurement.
{"material": "ScGa on Si(111)", "family": "metallic compounds on silicon and germanium", "design": {"semiconductor": "Si", "face": "(111)", "contact": "ScGa"}, "name": "ScGa on Si(111)", "semiconductor": "Si", "semiconductor_face": "(111)", "contact": "ScGa", "contact_structure": "relaxed from COD 2310243", "contact_space_group": "Cmcm", "spin": "none, so any magnetic order is left out", "terminating_element": null, "segregated_element": null, "method": "Periodic cells of alternating semiconductor and contact, each with two interfaces and its own orientation of the contact, which takes the strain. The learned potential PET-MAD chose each cell's endings and arrangement. Our DFT code then relaxed all but the semiconductor's middle in r²SCAN (PAW, 480 eV). A barrier joins r²SCAN's Fermi level to the bulk's HSE06 band edges through the electrostatic potential in that middle, with spin–orbit coupling in the valence edge. It and the interface energy are means of the cell's two interfaces. The interface energy is against the bulk semiconductor and the strained contact, whose strain energy is the learned potential's, at the chemical potentials given, which are in the middle of any range that is left free, and against the pure element for any added atoms. That with no reservoir has each cell at the potentials that favour it least, of those that the two crystals allow. A relaxation has settled once its forces are under 0.12 eV/Å and the next step promises under 0.03 eV, or once they are under 0.35 eV/Å and two steps have gained under 0.03 eV.", "check_against_measurements": {"summary": "This method failed its comparison with measurements on such contacts. Against published barriers of 12 compound contacts on Si and Ge, half of them sputtered nitrides and most with one reading, it was 0.30 eV off (root mean square). The difference between two contacts was 0.36 eV off, which is worse than the 0.26 eV of predicting none, and had the right sign in only 7 of 18 pairs that differ by 0.2 eV or more. Three of the nitrides, including the worst miss, had an amorphous layer at the interface, which the calculation lacks, but it fails without them too. SiGe and interface energies are unchecked. So these values are this method's, and aren't known to be a real contact's.", "properties": {}}, "notes": ["every interface is clean and at 0 K; the search lets the outer 3 to 4 Å of each crystal mix, which for a reactive metal can take up most or all of the contact, as that may be only 11 Å thick", "the search is short and can miss the lowest arrangement, and the barriers have no image lowering or band bending", "the k-mesh is shifted to leave out the zone's centre, so states at a band's very edge aren't sampled; a negative barrier means that the Fermi level lies in the band, and its size is rough", "VASP supplied the band edges' small steps from the k-mesh to the true extrema, and the spin–orbit shift"], "caution": "Some of these results are doubtful; see the notes after them.", "electron_barrier_eV": 0.27, "hole_barrier_eV": 0.85, "hse06_band_gap_eV": 1.12, "interface_energy_J_per_m2": 0.36, "interface_energy_with_no_reservoir_J_per_m2": 0.69, "values_are": "means over the cells", "cells_without_a_result": 0, "barrier_standard_error_eV": 0.07, "barrier_standard_error_is": "from the 0.14 eV by which such a contact's cells usually scatter", "chemical_potentials_against_the_elements_eV": {"Si": 0.0, "Sc": -0.7, "Ga": -0.7}, "cells": [{"contact_face": "(021)", "contact_strains_percent": [4.3, -5.0], "area_angstrom2": 102.5, "formula": "Ga32Sc44Si127", "electron_barrier_eV": 0.19, "hole_barrier_eV": 0.93, "interface_energy_J_per_m2": 0.2, "depth_of_the_deepest_atom_whose_bonding_differs_from_the_bulks_angstrom": 3.9, "k_mesh": [4, 2, 1], "largest_force_eV_per_angstrom": 0.033, "relaxation_settled": true, "thickest_mixed_layer_angstrom": 1.9, "contact_atoms": 76, "contact_atoms_over_3.6_angstrom_from_the_semiconductors": 52, "structure_from_the_learned_potential": {"lattice_angstrom": [[7.693, 0.0, 0.0], [0.0, 13.324, 0.0], [1.923, 3.168, 39.11]], "species": ["Sc", "Sc", "Sc", "Sc", "Ga", "Ga", "Ga", "Ga", "Ga", "Ga", "Ga", "Ga", "Sc", "Sc", "Sc", "Sc", "Sc", "Sc", "Sc", "Sc", "Si", "Si", "Si", "Si", "Si", "Si", "Si", "Si", "Si", "Si", "Si", "Si", "Si", "Si", "Si", "Sc", "Sc", "Si", "Si", "Si", "Si", "Si", "Si", "Si", "Si", "Si", "Si", "Si", "Si", "Si", "Si", "Si", "Si", "Si", "Si", "Si", "Si", "Si", "Si", "Si", "Si", "Si", "Si", "Si", "Si", "Si", "Si", "Si", "Si", "Si", "Si", "Si", "Si", "Si", "Si", "Si", "Si", "Si", "Si", "Si", "Si", "Si", "Si", "Si", "Si", "Si", "Si", "Si", "Si", "Si", "Si", "Si", "Si", "Si", "Si", "Si", "Si", "Si", "Si", "Si", "Si", "Si", "Si", "Si", "Si", "Si", "Si", "Si", "Si", "Si", "Si", "Si", "Si", "Si", "Si", "Si", "Si", "Si", "Si", "Si", "Si", "Si", "Si", "Si", "Si", "Si", "Si", "Si", "Si", "Si", "Si", "Si", "Si", "Sc", "Sc", "Si", "Si", "Si", "Si", "Si", "Si", "Si", "Si", "Si", "Si", "Si", "Si", "Si", "Si", "Si", "Si", "Sc", "Sc", "Sc", "Sc", "Sc", "Sc", "Sc", "Sc", "Ga", "Ga", "Ga", "Ga", "Ga", "Ga", "Ga", "Ga", "Sc", "Sc", "Sc", "Sc", "Sc", "Sc", "Sc", "Sc", "Ga", "Ga", "Ga", "Ga", "Ga", "Ga", "Ga", "Ga", "Sc", "Sc", "Sc", "Sc", "Sc", "Sc", "Sc", "Sc", "Ga", "Ga", "Ga", "Ga", "Ga", "Ga", "Ga", "Ga", "Sc", "Sc", "Sc", "Sc"], "cartesian_positions_angstrom": [[3.854, 6.031, -16.251], [5.79, 12.705, -16.205], [1.946, 12.692, -16.198], [0.018, 5.956, -16.153], [3.89, 10.904, -15.068], [5.681, 4.235, -15.062], [0.011, 10.922, -15.044], [2.007, 4.226, -15.035], [0.049, 8.368, -14.564], [3.867, 8.361, -14.57], [5.724, 1.724, -14.389], [1.991, 1.736, -14.381], [5.782, 6.714, -13.419], [1.976, 6.645, -13.389], [0.025, 13.31, -13.273], [3.818, 13.202, -13.23], [1.983, 10.151, -13.171], [7.633, 3.828, -13.141], [5.77, 10.111, -13.076], [3.895, 3.407, -12.826], [0.146, 8.375, -12.058], [3.814, 8.44, -12.038], [5.733, 12.444, -11.501], [1.92, 12.304, -11.476], [1.993, 4.888, -11.345], [5.721, 5.051, -11.316], [0.087, 1.995, -11.27], [0.103, 6.234, -10.936], [3.745, 6.337, -10.871], [3.935, 1.115, -10.778], [1.139, 10.154, -10.572], [5.745, 2.854, -10.474], [0.009, 13.183, -10.454], [2.103, 2.781, -10.399], [6.552, 10.506, -10.442], [3.845, 10.812, -10.313], [5.789, 7.94, -10.198], [3.852, 0.161, -8.449], [0.026, 6.646, -8.401], [3.824, 6.653, -8.381], [1.884, 9.971, -8.278], [5.761, 10.036, -8.207], [5.79, 3.301, -8.188], [1.947, 3.312, -8.149], [0.007, 13.318, -8.144], [3.801, 11.207, -7.528], [1.924, 7.756, -7.505], [5.766, 7.744, -7.486], [0.005, 4.46, -7.483], [3.878, 4.456, -7.468], [5.76, 1.096, -7.422], [1.948, 1.1, -7.418], [0.011, 11.106, -7.409], [5.77, 7.773, -5.104], [1.923, 7.773, -5.104], [0.0, 11.104, -5.104], [5.77, 1.11, -5.104], [3.846, 11.104, -5.104], [1.923, 1.11, -5.104], [0.0, 4.442, -5.104], [3.846, 4.442, -5.104], [0.0, 8.883, -4.318], [3.846, 8.883, -4.318], [1.923, 12.214, -4.318], [0.0, 2.221, -4.318], [5.77, 12.214, -4.318], [3.846, 2.221, -4.318], [1.923, 5.552, -4.318], [5.77, 5.552, -4.318], [0.0, 8.883, -1.963], [3.846, 8.883, -1.963], [1.923, 12.214, -1.963], [0.0, 2.221, -1.963], [5.77, 12.214, -1.963], [3.846, 2.221, -1.963], [1.923, 5.552, -1.963], [5.77, 5.552, -1.963], [1.923, 9.993, -1.178], [5.77, 9.993, -1.178], [3.846, 13.324, -1.178], [1.923, 3.331, -1.178], [0.0, 0.0, -1.178], [5.77, 3.331, -1.178], [3.846, 6.662, -1.178], [0.0, 6.662, -1.178], [1.923, 9.993, 1.178], [5.77, 9.993, 1.178], [3.846, 13.324, 1.178], [1.923, 3.331, 1.178], [7.693, 13.324, 1.178], [5.77, 3.331, 1.178], [3.846, 6.662, 1.178], [7.693, 6.662, 1.178], [3.846, 11.104, 1.963], [0.0, 11.104, 1.963], [5.77, 1.11, 1.963], [3.846, 4.442, 1.963], [1.923, 1.11, 1.963], [0.0, 4.442, 1.963], [5.77, 7.773, 1.963], [1.923, 7.773, 1.963], [3.846, 11.104, 4.318], [7.693, 11.104, 4.318], [5.77, 1.11, 4.318], [3.846, 4.442, 4.318], [1.923, 1.11, 4.318], [7.693, 4.442, 4.318], [5.77, 7.773, 4.318], [1.923, 7.773, 4.318], [5.77, 12.214, 5.104], [1.923, 12.214, 5.104], [0.0, 2.221, 5.104], [5.77, 5.552, 5.104], [3.846, 2.221, 5.104], [1.923, 5.552, 5.104], [0.0, 8.883, 5.104], [3.846, 8.883, 5.104], [3.834, 2.207, 7.427], [-0.0, 2.212, 7.435], [1.922, 5.544, 7.428], [5.73, 5.572, 7.464], [5.781, 12.158, 7.475], [1.907, 12.173, 7.476], [-0.011, 8.918, 7.497], [3.84, 8.896, 7.512], [3.85, 13.307, 8.153], [5.76, 3.33, 8.161], [1.919, 3.332, 8.177], [-0.007, 13.317, 8.196], [-0.0, 6.646, 8.246], [3.796, 6.683, 8.29], [1.938, 9.985, 8.409], [5.738, 9.971, 8.429], [-0.015, 8.72, 10.266], [5.788, 6.061, 10.405], [3.856, 0.279, 10.447], [5.749, 3.346, 10.489], [0.822, 6.241, 10.523], [1.92, 3.348, 10.497], [0.012, 0.203, 10.516], [3.107, 6.519, 10.618], [2.031, 10.239, 10.984], [5.677, 10.243, 11.031], [1.936, 1.227, 11.355], [5.778, 1.239, 11.368], [0.007, 11.427, 11.498], [3.853, 11.575, 11.505], [3.807, 4.32, 11.526], [0.011, 4.257, 11.556], [5.764, 8.183, 12.224], [2.014, 8.183, 12.223], [-0.003, 6.47, 13.212], [3.907, 6.435, 13.26], [1.9, 12.755, 13.352], [5.82, 12.764, 13.359], [1.944, 3.188, 13.38], [5.762, 3.223, 13.402], [3.89, 9.874, 13.603], [0.002, 9.841, 13.674], [0.007, 1.462, 14.632], [3.865, 1.454, 14.629], [1.956, 8.15, 14.741], [5.792, 8.149, 14.756], [1.938, 5.583, 15.157], [5.803, 5.586, 15.182], [3.864, 12.291, 15.31], [0.012, 12.293, 15.341], [3.867, 3.807, 16.355], [0.022, 3.802, 16.361], [1.946, 10.519, 16.398], [5.78, 10.514, 16.415], [3.866, 7.417, 16.65], [0.029, 7.427, 16.646], [1.944, 0.772, 16.656], [5.781, 0.771, 16.659], [3.866, 12.34, 17.852], [0.017, 12.346, 17.861], [1.943, 5.653, 17.749], [5.796, 5.658, 17.759], [3.853, 9.794, 18.373], [0.026, 9.798, 18.371], [1.947, 3.141, 18.361], [5.787, 3.142, 18.358], [3.864, 1.382, 19.542], [0.02, 1.392, 19.53], [1.936, 8.028, 19.536], [5.784, 8.035, 19.516], [3.865, 4.976, 19.739], [0.024, 4.973, 19.746], [1.94, 11.63, 19.783], [5.788, 11.609, 19.8], [3.84, 9.855, 20.932], [0.038, 9.852, 20.938], [1.948, 3.226, 20.93], [5.79, 3.217, 20.919], [3.861, 7.315, 21.487], [0.008, 7.312, 21.484], [1.935, 0.696, 21.503], [5.802, 0.688, 21.493], [3.868, 12.258, 22.615], [0.03, 12.241, 22.64], [1.935, 5.554, 22.732], [5.776, 5.573, 22.65]]}, "structure_relaxed_in_r2scan": {"lattice_angstrom": [[7.693, 0.0, 0.0], [0.0, 13.324, 0.0], [1.921, 3.142, 39.043]], "species": ["Sc", "Sc", "Sc", "Sc", "Ga", "Ga", "Ga", "Ga", "Ga", "Ga", "Ga", "Ga", "Sc", "Sc", "Sc", "Sc", "Sc", "Sc", "Sc", "Sc", "Si", "Si", "Si", "Si", "Si", "Si", "Si", "Si", "Si", "Si", "Si", "Si", "Si", "Si", "Si", "Sc", "Sc", "Si", "Si", "Si", "Si", "Si", "Si", "Si", "Si", "Si", "Si", "Si", "Si", "Si", "Si", "Si", "Si", "Si", "Si", "Si", "Si", "Si", "Si", "Si", "Si", "Si", "Si", "Si", "Si", "Si", "Si", "Si", "Si", "Si", "Si", "Si", "Si", "Si", "Si", "Si", "Si", "Si", "Si", "Si", "Si", "Si", "Si", "Si", "Si", "Si", "Si", "Si", "Si", "Si", "Si", "Si", "Si", "Si", "Si", "Si", "Si", "Si", "Si", "Si", "Si", "Si", "Si", "Si", "Si", "Si", "Si", "Si", "Si", "Si", "Si", "Si", "Si", "Si", "Si", "Si", "Si", "Si", "Si", "Si", "Si", "Si", "Si", "Si", "Si", "Si", "Si", "Si", "Si", "Si", "Si", "Si", "Si", "Sc", "Sc", "Si", "Si", "Si", "Si", "Si", "Si", "Si", "Si", "Si", "Si", "Si", "Si", "Si", "Si", "Si", "Si", "Sc", "Sc", "Sc", "Sc", "Sc", "Sc", "Sc", "Sc", "Ga", "Ga", "Ga", "Ga", "Ga", "Ga", "Ga", "Ga", "Sc", "Sc", "Sc", "Sc", "Sc", "Sc", "Sc", "Sc", "Ga", "Ga", "Ga", "Ga", "Ga", "Ga", "Ga", "Ga", "Sc", "Sc", "Sc", "Sc", "Sc", "Sc", "Sc", "Sc", "Ga", "Ga", "Ga", "Ga", "Ga", "Ga", "Ga", "Ga", "Sc", "Sc", "Sc", "Sc"], "cartesian_positions_angstrom": [[3.86, 6.027, -16.198], [5.783, 12.736, -16.155], [1.94, 12.722, -16.148], [0.009, 5.944, -16.099], [3.872, 10.933, -15.041], [5.697, 4.225, -15.02], [-0.002, 10.942, -15.029], [2.016, 4.225, -15.004], [0.026, 8.41, -14.53], [3.842, 8.368, -14.527], [5.752, 1.728, -14.337], [1.967, 1.724, -14.346], [5.779, 6.724, -13.399], [1.924, 6.687, -13.357], [0.028, 13.299, -13.257], [3.867, 13.172, -13.243], [1.967, 10.182, -13.159], [7.681, 3.902, -13.124], [5.758, 10.099, -13.108], [3.852, 3.438, -12.833], [0.102, 8.495, -12.016], [3.779, 8.485, -11.977], [5.769, 12.378, -11.478], [1.994, 12.374, -11.442], [1.962, 4.925, -11.287], [5.682, 5.039, -11.333], [0.018, 2.028, -11.276], [0.035, 6.278, -11.084], [3.724, 6.356, -10.879], [3.861, 1.055, -10.774], [1.251, 10.201, -10.559], [5.667, 2.866, -10.472], [0.033, 13.204, -10.472], [2.058, 2.788, -10.414], [6.655, 10.381, -10.512], [3.896, 10.795, -10.297], [5.772, 7.88, -10.187], [3.851, 0.14, -8.457], [0.026, 6.646, -8.42], [3.812, 6.649, -8.366], [1.915, 9.978, -8.26], [5.776, 9.99, -8.257], [5.774, 3.295, -8.187], [1.928, 3.296, -8.154], [0.004, 13.314, -8.157], [3.837, 11.181, -7.504], [1.918, 7.761, -7.501], [5.775, 7.73, -7.461], [-0.004, 4.462, -7.488], [3.858, 4.446, -7.468], [5.754, 1.085, -7.428], [1.948, 1.08, -7.422], [0.011, 11.088, -7.426], [5.77, 7.773, -5.104], [1.923, 7.773, -5.104], [0.0, 11.104, -5.104], [5.77, 1.11, -5.104], [3.846, 11.104, -5.104], [1.923, 1.11, -5.104], [0.0, 4.442, -5.104], [3.846, 4.442, -5.104], [0.0, 8.883, -4.318], [3.846, 8.883, -4.318], [1.923, 12.214, -4.318], [0.0, 2.221, -4.318], [5.77, 12.214, -4.318], [3.846, 2.221, -4.318], [1.923, 5.552, -4.318], [5.77, 5.552, -4.318], [0.0, 8.883, -1.963], [3.846, 8.883, -1.963], [1.923, 12.214, -1.963], [0.0, 2.221, -1.963], [5.77, 12.214, -1.963], [3.846, 2.221, -1.963], [1.923, 5.552, -1.963], [5.77, 5.552, -1.963], [1.923, 9.993, -1.178], [5.77, 9.993, -1.178], [3.846, 13.324, -1.178], [1.923, 3.331, -1.178], [0.0, 0.0, -1.178], [5.77, 3.331, -1.178], [3.846, 6.662, -1.178], [0.0, 6.662, -1.178], [1.923, 9.993, 1.178], [5.77, 9.993, 1.178], [3.846, 13.324, 1.178], [1.923, 3.331, 1.178], [7.693, 13.324, 1.178], [5.77, 3.331, 1.178], [3.846, 6.662, 1.178], [7.693, 6.662, 1.178], [3.846, 11.104, 1.963], [0.0, 11.104, 1.963], [5.77, 1.11, 1.963], [3.846, 4.442, 1.963], [1.923, 1.11, 1.963], [0.0, 4.442, 1.963], [5.77, 7.773, 1.963], [1.923, 7.773, 1.963], [3.846, 11.104, 4.318], [7.693, 11.104, 4.318], [5.77, 1.11, 4.318], [3.846, 4.442, 4.318], [1.923, 1.11, 4.318], [7.693, 4.442, 4.318], [5.77, 7.773, 4.318], [1.923, 7.773, 4.318], [5.77, 12.214, 5.104], [1.923, 12.214, 5.104], [0.0, 2.221, 5.104], [5.77, 5.552, 5.104], [3.846, 2.221, 5.104], [1.923, 5.552, 5.104], [0.0, 8.883, 5.104], [3.846, 8.883, 5.104], [3.84, 2.231, 7.441], [0.006, 2.222, 7.445], [1.921, 5.576, 7.451], [5.76, 5.597, 7.454], [5.781, 12.139, 7.47], [1.923, 12.188, 7.48], [-0.021, 8.935, 7.445], [3.886, 8.898, 7.489], [3.872, 13.322, 8.171], [5.773, 3.356, 8.191], [1.92, 3.353, 8.207], [-0.013, 13.317, 8.192], [0.003, 6.702, 8.283], [3.822, 6.695, 8.286], [1.95, 9.965, 8.34], [5.765, 9.967, 8.427], [-0.144, 8.834, 10.281], [5.818, 6.014, 10.406], [3.866, 0.26, 10.48], [5.766, 3.315, 10.533], [0.878, 6.377, 10.614], [1.934, 3.349, 10.536], [0.004, 0.186, 10.512], [3.177, 6.526, 10.639], [2.044, 10.177, 10.875], [5.762, 10.342, 11.625], [1.928, 1.212, 11.38], [5.794, 1.218, 11.43], [0.136, 11.461, 11.583], [3.78, 11.538, 11.526], [3.823, 4.319, 11.569], [0.054, 4.329, 11.593], [5.714, 8.094, 12.222], [1.958, 8.149, 12.197], [-0.01, 6.483, 13.286], [3.858, 6.44, 13.302], [1.948, 12.744, 13.416], [5.779, 12.707, 13.398], [1.939, 3.192, 13.425], [5.771, 3.299, 13.411], [3.901, 9.841, 13.693], [-0.055, 9.843, 13.744], [-0.01, 1.466, 14.643], [3.878, 1.466, 14.651], [1.928, 8.168, 14.762], [5.772, 8.094, 14.781], [1.924, 5.557, 15.19], [5.776, 5.571, 15.228], [3.872, 12.29, 15.356], [-0.0, 12.297, 15.354], [3.853, 3.79, 16.381], [0.008, 3.788, 16.388], [1.927, 10.541, 16.435], [5.783, 10.52, 16.478], [3.838, 7.412, 16.67], [0.022, 7.416, 16.664], [1.933, 0.78, 16.644], [5.781, 0.786, 16.668], [3.864, 12.344, 17.871], [0.004, 12.346, 17.873], [1.93, 5.648, 17.758], [5.78, 5.666, 17.78], [3.84, 9.795, 18.385], [0.024, 9.794, 18.388], [1.935, 3.143, 18.38], [5.776, 3.145, 18.376], [3.858, 1.386, 19.543], [0.01, 1.392, 19.533], [1.932, 8.007, 19.538], [5.78, 8.034, 19.512], [3.855, 4.976, 19.735], [0.011, 4.976, 19.734], [1.933, 11.641, 19.781], [5.782, 11.607, 19.813], [3.828, 9.852, 20.941], [0.038, 9.851, 20.945], [1.937, 3.227, 20.919], [5.778, 3.215, 20.908], [3.865, 7.309, 21.48], [0.003, 7.303, 21.471], [1.926, 0.695, 21.482], [5.79, 0.685, 21.474], [3.86, 12.263, 22.587], [0.01, 12.242, 22.61], [1.936, 5.558, 22.698], [5.778, 5.548, 22.661]]}}, {"contact_face": "(021)", "contact_strains_percent": [4.3, -5.0], "area_angstrom2": 102.5, "formula": "Ga32Sc42Si126", "electron_barrier_eV": 0.22, "hole_barrier_eV": 0.9, "interface_energy_J_per_m2": 0.26, "rough_electron_barriers_at_the_semiconductors_upper_and_lower_faces_from_the_field_in_its_middle_eV": [0.3, 0.14], "k_mesh": [4, 2, 1], "largest_force_eV_per_angstrom": 0.09, "relaxation_settled": true, "thickest_mixed_layer_angstrom": 1.6, "contact_atoms": 74, "contact_atoms_over_3.6_angstrom_from_the_semiconductors": 51, "structure_from_the_learned_potential": {"lattice_angstrom": [[7.693, 0.0, 0.0], [0.0, 13.324, 0.0], [0.136, -1.659, 38.745]], "species": ["Sc", "Sc", "Sc", "Sc", "Ga", "Ga", "Ga", "Ga", "Ga", "Ga", "Ga", "Ga", "Sc", "Sc", "Sc", "Sc", "Sc", "Sc", "Sc", "Sc", "Si", "Si", "Si", "Si", "Si", "Si", "Si", "Si", "Si", "Si", "Si", "Si", "Si", "Si", "Si", "Si", "Si", "Si", "Si", "Si", "Si", "Si", "Si", "Si", "Si", "Si", "Si", "Si", "Si", "Si", "Si", "Si", "Si", "Si", "Si", "Si", "Si", "Si", "Si", "Si", "Si", "Si", "Si", "Si", "Si", "Si", "Si", "Si", "Si", "Si", "Si", "Si", "Si", "Si", "Si", "Si", "Si", "Si", "Si", "Si", "Si", "Si", "Si", "Si", "Si", "Si", "Si", "Si", "Si", "Si", "Si", "Si", "Si", "Si", "Si", "Si", "Si", "Si", "Si", "Si", "Si", "Si", "Si", "Si", "Si", "Si", "Si", "Si", "Si", "Si", "Si", "Si", "Si", "Si", "Si", "Si", "Si", "Si", "Si", "Si", "Si", "Si", "Si", "Si", "Si", "Si", "Si", "Si", "Si", "Si", "Si", "Si", "Si", "Si", "Sc", "Si", "Si", "Si", "Si", "Si", "Sc", "Si", "Si", "Si", "Si", "Si", "Si", "Si", "Sc", "Sc", "Sc", "Sc", "Sc", "Sc", "Sc", "Sc", "Ga", "Ga", "Ga", "Ga", "Ga", "Ga", "Ga", "Ga", "Sc", "Sc", "Sc", "Sc", "Sc", "Sc", "Sc", "Sc", "Ga", "Ga", "Ga", "Ga", "Ga", "Ga", "Ga", "Ga", "Sc", "Sc", "Sc", "Sc", "Sc", "Sc", "Sc", "Sc", "Ga", "Ga", "Ga", "Ga", "Ga", "Ga", "Ga", "Ga", "Sc", "Sc", "Sc", "Sc"], "cartesian_positions_angstrom": [[3.862, 4.671, -16.202], [0.016, 4.667, -16.208], [1.936, 11.296, -16.154], [5.782, 11.296, -16.153], [5.783, 6.462, -15.177], [1.934, 6.462, -15.177], [0.013, 13.048, -15.007], [3.858, 13.048, -15.007], [0.014, 2.254, -14.423], [3.862, 2.255, -14.42], [5.784, 8.958, -14.445], [1.936, 8.958, -14.445], [1.935, 4.011, -13.523], [5.784, 4.011, -13.523], [3.858, 6.837, -13.232], [0.011, 6.837, -13.231], [0.014, 10.745, -13.186], [3.86, 10.745, -13.187], [5.783, 0.498, -13.147], [1.935, 0.499, -13.146], [0.01, 2.332, -11.783], [3.857, 2.332, -11.783], [1.935, 5.644, -11.38], [5.781, 5.644, -11.38], [1.935, 11.989, -11.343], [5.782, 11.989, -11.343], [3.859, 8.795, -11.303], [0.012, 8.795, -11.302], [0.013, 13.317, -10.78], [3.86, 13.317, -10.78], [1.935, 3.342, -10.721], [5.782, 3.342, -10.721], [1.935, 9.85, -10.466], [5.781, 9.85, -10.466], [3.857, 6.63, -10.427], [0.011, 6.63, -10.427], [0.005, 0.037, -8.351], [3.852, 0.037, -8.351], [5.775, 3.317, -8.327], [1.929, 3.315, -8.327], [1.929, 10.012, -8.152], [5.775, 10.013, -8.153], [3.853, 6.66, -8.124], [0.006, 6.661, -8.124], [5.775, 1.112, -7.509], [1.928, 1.11, -7.509], [3.851, 4.408, -7.482], [0.006, 4.408, -7.482], [0.006, 11.155, -7.466], [3.852, 11.155, -7.466], [5.775, 7.79, -7.417], [1.929, 7.789, -7.417], [5.77, 7.773, -5.104], [1.923, 7.773, -5.104], [0.0, 11.104, -5.104], [5.77, 1.11, -5.104], [3.846, 11.104, -5.104], [1.923, 1.11, -5.104], [0.0, 4.442, -5.104], [3.846, 4.442, -5.104], [0.0, 8.883, -4.318], [3.846, 8.883, -4.318], [1.923, 12.214, -4.318], [0.0, 2.221, -4.318], [5.77, 12.214, -4.318], [3.846, 2.221, -4.318], [1.923, 5.552, -4.318], [5.77, 5.552, -4.318], [0.0, 8.883, -1.963], [3.846, 8.883, -1.963], [1.923, 12.214, -1.963], [0.0, 2.221, -1.963], [5.77, 12.214, -1.963], [3.846, 2.221, -1.963], [1.923, 5.552, -1.963], [5.77, 5.552, -1.963], [1.923, 9.993, -1.178], [5.77, 9.993, -1.178], [3.846, 13.324, -1.178], [1.923, 3.331, -1.178], [0.0, 0.0, -1.178], [5.77, 3.331, -1.178], [3.846, 6.662, -1.178], [0.0, 6.662, -1.178], [1.923, 9.993, 1.178], [5.77, 9.993, 1.178], [3.846, 13.324, 1.178], [1.923, 3.331, 1.178], [7.693, 13.324, 1.178], [5.77, 3.331, 1.178], [3.846, 6.662, 1.178], [7.693, 6.662, 1.178], [3.846, 11.104, 1.963], [0.0, 11.104, 1.963], [5.77, 1.11, 1.963], [3.846, 4.442, 1.963], [1.923, 1.11, 1.963], [0.0, 4.442, 1.963], [5.77, 7.773, 1.963], [1.923, 7.773, 1.963], [3.846, 11.104, 4.318], [7.693, 11.104, 4.318], [5.77, 1.11, 4.318], [3.846, 4.442, 4.318], [1.923, 1.11, 4.318], [7.693, 4.442, 4.318], [5.77, 7.773, 4.318], [1.923, 7.773, 4.318], [5.77, 12.214, 5.104], [1.923, 12.214, 5.104], [0.0, 2.221, 5.104], [5.77, 5.552, 5.104], [3.846, 2.221, 5.104], [1.923, 5.552, 5.104], [0.0, 8.883, 5.104], [3.846, 8.883, 5.104], [1.898, 12.183, 7.391], [5.802, 12.126, 7.388], [7.596, 8.864, 7.467], [0.015, 2.256, 7.487], [3.868, 2.242, 7.489], [1.949, 5.598, 7.491], [5.761, 5.604, 7.492], [3.811, 8.935, 7.542], [3.872, 13.243, 8.063], [7.685, -0.003, 8.08], [1.785, 10.0, 8.273], [1.937, 3.38, 8.294], [5.803, 3.395, 8.302], [3.853, 6.699, 8.346], [0.012, 6.65, 8.347], [5.745, 9.998, 8.426], [4.019, 12.451, 10.252], [0.115, 12.711, 10.276], [3.964, 1.822, 10.281], [0.919, 10.26, 10.499], [1.947, 3.478, 10.651], [5.875, 3.622, 10.658], [3.879, 6.78, 10.748], [0.088, 6.67, 10.766], [5.834, 10.682, 11.106], [1.992, 8.088, 11.236], [5.853, 8.004, 11.252], [5.87, 0.159, 11.355], [2.096, 0.15, 11.354], [3.912, 4.191, 11.787], [2.696, 10.908, 11.842], [0.098, 4.122, 11.85], [2.024, 5.942, 12.88], [5.867, 5.883, 12.883], [0.215, 12.47, 13.037], [0.139, 8.931, 13.007], [5.858, 2.282, 13.105], [2.102, 2.254, 13.144], [4.015, 8.838, 13.14], [4.034, 12.81, 13.191], [5.943, 10.7, 14.172], [3.971, 4.039, 14.304], [0.137, 4.009, 14.305], [2.113, 10.66, 14.345], [0.12, 6.58, 14.836], [3.971, 6.552, 14.865], [5.992, 13.219, 14.996], [2.065, 13.19, 15.036], [4.007, 1.649, 16.009], [2.066, 8.318, 16.018], [5.912, 8.333, 16.011], [0.168, 1.672, 16.037], [0.136, 11.381, 16.284], [4.064, 11.381, 16.3], [2.056, 4.737, 16.254], [5.911, 4.739, 16.247], [0.136, 6.496, 17.404], [3.989, 6.489, 17.42], [2.075, 13.129, 17.53], [5.952, 13.149, 17.52], [0.145, 9.031, 17.998], [3.998, 9.029, 18.004], [2.086, 2.352, 18.001], [5.929, 2.358, 17.995], [0.154, 4.119, 19.131], [4.0, 4.117, 19.136], [2.072, 10.786, 19.198], [5.921, 10.794, 19.204], [0.159, 0.546, 19.475], [4.005, 0.537, 19.448], [2.066, 7.206, 19.381], [5.917, 7.206, 19.384], [0.148, 8.969, 20.571], [3.995, 8.968, 20.574], [2.083, 2.304, 20.579], [5.92, 2.305, 20.577], [0.153, 11.497, 21.182], [3.997, 11.497, 21.178], [2.078, 4.85, 21.058], [5.923, 4.849, 21.058], [0.151, 6.595, 22.253], [3.997, 6.596, 22.255], [2.076, 13.264, 22.345], [5.919, 13.263, 22.343]]}, "structure_relaxed_in_r2scan": {"lattice_angstrom": [[7.693, 0.0, 0.0], [0.0, 13.324, 0.0], [0.141, -1.639, 38.68]], "species": ["Sc", "Sc", "Sc", "Sc", "Ga", "Ga", "Ga", "Ga", "Ga", "Ga", "Ga", "Ga", "Sc", "Sc", "Sc", "Sc", "Sc", "Sc", "Sc", "Sc", "Si", "Si", "Si", "Si", "Si", "Si", "Si", "Si", "Si", "Si", "Si", "Si", "Si", "Si", "Si", "Si", "Si", "Si", "Si", "Si", "Si", "Si", "Si", "Si", "Si", "Si", "Si", "Si", "Si", "Si", "Si", "Si", "Si", "Si", "Si", "Si", "Si", "Si", "Si", "Si", "Si", "Si", "Si", "Si", "Si", "Si", "Si", "Si", "Si", "Si", "Si", "Si", "Si", "Si", "Si", "Si", "Si", "Si", "Si", "Si", "Si", "Si", "Si", "Si", "Si", "Si", "Si", "Si", "Si", "Si", "Si", "Si", "Si", "Si", "Si", "Si", "Si", "Si", "Si", "Si", "Si", "Si", "Si", "Si", "Si", "Si", "Si", "Si", "Si", "Si", "Si", "Si", "Si", "Si", "Si", "Si", "Si", "Si", "Si", "Si", "Si", "Si", "Si", "Si", "Si", "Si", "Si", "Si", "Si", "Si", "Si", "Si", "Si", "Si", "Sc", "Si", "Si", "Si", "Si", "Si", "Sc", "Si", "Si", "Si", "Si", "Si", "Si", "Si", "Sc", "Sc", "Sc", "Sc", "Sc", "Sc", "Sc", "Sc", "Ga", "Ga", "Ga", "Ga", "Ga", "Ga", "Ga", "Ga", "Sc", "Sc", "Sc", "Sc", "Sc", "Sc", "Sc", "Sc", "Ga", "Ga", "Ga", "Ga", "Ga", "Ga", "Ga", "Ga", "Sc", "Sc", "Sc", "Sc", "Sc", "Sc", "Sc", "Sc", "Ga", "Ga", "Ga", "Ga", "Ga", "Ga", "Ga", "Ga", "Sc", "Sc", "Sc", "Sc"], "cartesian_positions_angstrom": [[3.858, 4.669, -16.19], [0.011, 4.661, -16.201], [1.933, 11.251, -16.166], [5.778, 11.253, -16.166], [5.783, 6.448, -15.157], [1.933, 6.448, -15.156], [0.011, 13.011, -14.991], [3.856, 13.013, -14.99], [0.009, 2.256, -14.414], [3.856, 2.256, -14.409], [5.78, 8.953, -14.463], [1.931, 8.954, -14.465], [1.932, 3.992, -13.566], [5.78, 3.992, -13.566], [3.857, 6.861, -13.233], [0.01, 6.862, -13.231], [0.01, 10.734, -13.241], [3.857, 10.732, -13.244], [5.78, 0.537, -13.143], [1.932, 0.539, -13.142], [0.009, 2.348, -11.796], [3.856, 2.347, -11.796], [1.932, 5.64, -11.404], [5.779, 5.641, -11.404], [1.932, 11.969, -11.347], [5.777, 11.969, -11.347], [3.854, 8.827, -11.291], [0.008, 8.827, -11.29], [0.008, 13.311, -10.788], [3.854, 13.31, -10.787], [1.932, 3.357, -10.72], [5.778, 3.358, -10.72], [1.932, 9.848, -10.433], [5.778, 9.847, -10.434], [3.855, 6.646, -10.445], [0.008, 6.646, -10.445], [0.005, 0.029, -8.367], [3.851, 0.029, -8.367], [5.774, 3.308, -8.326], [1.928, 3.308, -8.326], [1.927, 10.007, -8.132], [5.774, 10.006, -8.133], [3.851, 6.658, -8.141], [0.005, 6.658, -8.14], [5.774, 1.105, -7.509], [1.928, 1.105, -7.509], [3.851, 4.408, -7.485], [0.004, 4.408, -7.485], [0.004, 11.155, -7.456], [3.851, 11.155, -7.456], [5.774, 7.779, -7.417], [1.928, 7.779, -7.417], [5.77, 7.773, -5.104], [1.923, 7.773, -5.104], [0.0, 11.104, -5.104], [5.77, 1.11, -5.104], [3.846, 11.104, -5.104], [1.923, 1.11, -5.104], [0.0, 4.442, -5.104], [3.846, 4.442, -5.104], [0.0, 8.883, -4.318], [3.846, 8.883, -4.318], [1.923, 12.214, -4.318], [0.0, 2.221, -4.318], [5.77, 12.214, -4.318], [3.846, 2.221, -4.318], [1.923, 5.552, -4.318], [5.77, 5.552, -4.318], [0.0, 8.883, -1.963], [3.846, 8.883, -1.963], [1.923, 12.214, -1.963], [0.0, 2.221, -1.963], [5.77, 12.214, -1.963], [3.846, 2.221, -1.963], [1.923, 5.552, -1.963], [5.77, 5.552, -1.963], [1.923, 9.993, -1.178], [5.77, 9.993, -1.178], [3.846, 13.324, -1.178], [1.923, 3.331, -1.178], [0.0, 0.0, -1.178], [5.77, 3.331, -1.178], [3.846, 6.662, -1.178], [0.0, 6.662, -1.178], [1.923, 9.993, 1.178], [5.77, 9.993, 1.178], [3.846, 13.324, 1.178], [1.923, 3.331, 1.178], [7.693, 13.324, 1.178], [5.77, 3.331, 1.178], [3.846, 6.662, 1.178], [7.693, 6.662, 1.178], [3.846, 11.104, 1.963], [0.0, 11.104, 1.963], [5.77, 1.11, 1.963], [3.846, 4.442, 1.963], [1.923, 1.11, 1.963], [0.0, 4.442, 1.963], [5.77, 7.773, 1.963], [1.923, 7.773, 1.963], [3.846, 11.104, 4.318], [7.693, 11.104, 4.318], [5.77, 1.11, 4.318], [3.846, 4.442, 4.318], [1.923, 1.11, 4.318], [7.693, 4.442, 4.318], [5.77, 7.773, 4.318], [1.923, 7.773, 4.318], [5.77, 12.214, 5.104], [1.923, 12.214, 5.104], [0.0, 2.221, 5.104], [5.77, 5.552, 5.104], [3.846, 2.221, 5.104], [1.923, 5.552, 5.104], [0.0, 8.883, 5.104], [3.846, 8.883, 5.104], [1.908, 12.158, 7.398], [5.804, 12.109, 7.389], [7.606, 8.85, 7.47], [0.014, 2.239, 7.49], [3.866, 2.222, 7.474], [1.954, 5.582, 7.499], [5.774, 5.59, 7.495], [3.827, 8.916, 7.555], [3.878, 13.226, 8.078], [7.694, -0.02, 8.075], [1.799, 9.974, 8.299], [1.935, 3.364, 8.291], [5.805, 3.386, 8.297], [3.864, 6.677, 8.37], [0.023, 6.64, 8.37], [5.76, 9.988, 8.421], [3.985, 12.416, 10.27], [0.099, 12.73, 10.293], [3.961, 1.812, 10.274], [0.866, 10.267, 10.509], [1.928, 3.424, 10.658], [5.888, 3.57, 10.657], [3.9, 6.71, 10.781], [0.104, 6.629, 10.8], [5.817, 10.67, 11.097], [2.031, 8.112, 11.202], [5.86, 8.005, 11.231], [5.854, 0.184, 11.356], [2.075, 0.192, 11.378], [3.906, 4.252, 11.733], [2.662, 10.865, 11.853], [0.095, 4.183, 11.82], [2.026, 5.945, 12.901], [5.881, 5.877, 12.912], [0.211, 12.457, 13.043], [0.153, 8.948, 13.006], [5.846, 2.303, 13.122], [2.101, 2.275, 13.178], [4.028, 8.843, 13.138], [4.016, 12.798, 13.171], [5.924, 10.705, 14.156], [3.976, 4.072, 14.256], [0.14, 4.027, 14.282], [2.108, 10.673, 14.349], [0.118, 6.616, 14.837], [3.974, 6.571, 14.876], [5.997, 13.23, 14.984], [2.054, 13.216, 15.023], [4.008, 1.658, 16.017], [2.075, 8.339, 16.018], [5.905, 8.357, 16.021], [0.157, 1.71, 16.052], [0.13, 11.378, 16.252], [4.052, 11.389, 16.273], [2.056, 4.744, 16.244], [5.914, 4.749, 16.245], [0.142, 6.514, 17.396], [3.986, 6.507, 17.421], [2.079, 13.138, 17.512], [5.946, 13.157, 17.498], [0.146, 9.043, 17.972], [3.992, 9.042, 17.983], [2.091, 2.369, 17.967], [5.911, 2.379, 17.964], [0.155, 4.128, 19.096], [3.994, 4.129, 19.114], [2.073, 10.801, 19.165], [5.92, 10.806, 19.162], [0.157, 0.552, 19.443], [4.006, 0.538, 19.428], [2.064, 7.228, 19.384], [5.92, 7.224, 19.378], [0.146, 8.992, 20.515], [3.996, 8.987, 20.52], [2.086, 2.304, 20.558], [5.919, 2.307, 20.554], [0.149, 11.51, 21.154], [3.998, 11.507, 21.153], [2.071, 4.842, 21.025], [5.924, 4.843, 21.022], [0.15, 6.612, 22.208], [4.0, 6.609, 22.21], [2.075, 13.279, 22.308], [5.921, 13.282, 22.307]]}}, {"contact_face": "(111)", "contact_strains_percent": [2.3, -1.1], "area_angstrom2": 89.7, "formula": "Ga29Sc30Si113", "electron_barrier_eV": 0.31, "hole_barrier_eV": 0.81, "interface_energy_J_per_m2": 0.48, "k_mesh": [4, 2, 1], "largest_force_eV_per_angstrom": 0.064, "relaxation_settled": true, "thickest_mixed_layer_angstrom": 0.2, "contact_atoms": 59, "contact_atoms_over_3.6_angstrom_from_the_semiconductors": 35, "structure_from_the_learned_potential": {"lattice_angstrom": [[0.0, 6.662, 0.0], [-13.463, -3.331, 0.0], [-5.282, 0.419, 38.096]], "species": ["Sc", "Sc", "Sc", "Ga", "Ga", "Ga", "Ga", "Ga", "Ga", "Sc", "Sc", "Ga", "Ga", "Sc", "Sc", "Sc", "Sc", "Ga", "Si", "Si", "Si", "Si", "Si", "Si", "Si", "Si", "Si", "Si", "Si", "Si", "Si", "Si", "Si", "Si", "Si", "Si", "Si", "Si", "Si", "Si", "Si", "Si", "Si", "Si", "Si", "Si", "Si", "Si", "Si", "Si", "Si", "Si", "Si", "Si", "Si", "Si", "Si", "Si", "Si", "Si", "Si", "Si", "Si", "Si", "Si", "Si", "Si", "Si", "Si", "Si", "Si", "Si", "Si", "Si", "Si", "Si", "Si", "Si", "Si", "Si", "Si", "Si", "Si", "Si", "Si", "Si", "Si", "Si", "Si", "Si", "Si", "Si", "Si", "Si", "Si", "Si", "Si", "Si", "Si", "Si", "Si", "Si", "Si", "Si", "Si", "Si", "Si", "Si", "Si", "Si", "Si", "Si", "Si", "Si", "Si", "Si", "Si", "Si", "Si", "Si", "Si", "Si", "Si", "Si", "Si", "Si", "Si", "Si", "Si", "Si", "Ga", "Sc", "Sc", "Sc", "Si", "Ga", "Sc", "Sc", "Sc", "Ga", "Ga", "Ga", "Ga", "Ga", "Ga", "Sc", "Sc", "Sc", "Sc", "Sc", "Sc", "Ga", "Ga", "Ga", "Ga", "Ga", "Ga", "Sc", "Sc", "Sc", "Sc", "Sc", "Sc", "Ga", "Ga", "Ga", "Ga", "Ga", "Ga", "Sc", "Sc", "Sc"], "cartesian_positions_angstrom": [[-12.137, 2.676, -16.23], [-3.117, 2.651, -16.205], [-7.602, -0.668, -16.045], [-1.324, 4.798, -15.999], [-10.192, -1.877, -15.922], [-5.744, 1.485, -15.826], [-12.08, -1.744, -14.102], [-3.107, 4.898, -14.095], [-7.599, 1.524, -13.979], [-10.205, 0.322, -13.957], [-1.147, 0.392, -14.0], [-11.992, 2.428, -13.638], [-3.055, 2.417, -13.555], [-5.692, 3.651, -13.662], [-0.46, 3.747, -13.539], [-4.841, 0.324, -13.435], [-9.48, 3.624, -13.421], [-7.581, -1.001, -13.31], [-1.962, 5.476, -11.609], [-7.647, 2.182, -11.516], [-13.41, -1.277, -11.522], [-9.54, -1.092, -11.433], [-11.505, 2.177, -11.343], [-5.844, -1.177, -11.348], [-3.884, 2.183, -11.317], [-11.529, -0.083, -10.64], [-1.868, 3.263, -10.687], [-0.043, 6.566, -10.618], [-3.849, -0.088, -10.623], [-9.562, 3.334, -10.599], [-5.799, 3.297, -10.55], [-7.688, 0.025, -10.507], [-11.536, -0.007, -8.269], [-1.892, 3.349, -8.294], [-0.017, 6.661, -8.255], [-3.839, -0.008, -8.253], [-9.599, 3.345, -8.24], [-5.77, 3.339, -8.205], [-7.689, 0.03, -8.178], [-11.547, -2.218, -7.476], [-1.92, 1.13, -7.477], [-13.451, 1.114, -7.468], [-3.821, 4.437, -7.472], [-9.629, 1.12, -7.458], [-7.689, 4.459, -7.448], [-5.751, 1.115, -7.451], [-7.693, 4.442, -5.104], [-3.846, 4.442, -5.104], [-5.77, 1.11, -5.104], [0.0, 4.442, -5.104], [-1.923, 1.11, -5.104], [-9.616, 1.11, -5.104], [-11.539, -2.221, -5.104], [-5.77, -1.11, -4.318], [-1.923, 5.552, -4.318], [-3.846, 2.221, -4.318], [-11.539, 2.221, -4.318], [0.0, 2.221, -4.318], [-7.693, 2.221, -4.318], [-9.616, -1.11, -4.318], [-5.77, -1.11, -1.963], [-1.923, 5.552, -1.963], [-3.846, 2.221, -1.963], [-11.539, 2.221, -1.963], [0.0, 2.221, -1.963], [-7.693, 2.221, -1.963], [-9.616, -1.11, -1.963], [-3.846, 0.0, -1.178], [0.0, 6.662, -1.178], [-1.923, 3.331, -1.178], [-9.616, 3.331, -1.178], [-11.539, 0.0, -1.178], [-5.77, 3.331, -1.178], [-7.693, 0.0, -1.178], [-3.846, 0.0, 1.178], [0.0, 6.662, 1.178], [-1.923, 3.331, 1.178], [-9.616, 3.331, 1.178], [-11.539, 0.0, 1.178], [-5.77, 3.331, 1.178], [-7.693, 0.0, 1.178], [-1.923, 1.11, 1.963], [-11.539, -2.221, 1.963], [0.0, 4.442, 1.963], [-7.693, 4.442, 1.963], [-9.616, 1.11, 1.963], [-3.846, 4.442, 1.963], [-5.77, 1.11, 1.963], [-1.923, 1.11, 4.318], [-11.539, -2.221, 4.318], [0.0, 4.442, 4.318], [-7.693, 4.442, 4.318], [-9.616, 1.11, 4.318], [-3.846, 4.442, 4.318], [-5.77, 1.11, 4.318], [0.0, 2.221, 5.104], [-9.616, -1.11, 5.104], [-11.539, 2.221, 5.104], [-5.77, -1.11, 5.104], [-7.693, 2.221, 5.104], [-1.923, 5.552, 5.104], [-3.846, 2.221, 5.104], [-5.777, -1.128, 7.449], [-7.711, 2.22, 7.448], [-3.835, 2.212, 7.459], [-9.64, -1.104, 7.466], [-0.014, 2.222, 7.465], [-11.541, 2.2, 7.472], [-1.922, 5.547, 7.481], [-5.774, 3.302, 8.182], [-7.695, -0.002, 8.203], [-13.444, 3.335, 8.241], [-3.868, -0.013, 8.249], [-9.624, 3.343, 8.246], [-11.568, -0.018, 8.285], [-1.929, 3.334, 8.281], [-5.776, 3.311, 10.509], [-7.674, 0.041, 10.547], [-13.405, -3.248, 10.594], [-3.916, -0.012, 10.61], [-9.619, 3.416, 10.614], [-11.595, 0.067, 10.672], [-1.94, 3.414, 10.655], [-1.945, 1.131, 11.33], [-9.589, 1.15, 11.311], [-7.631, 4.51, 11.333], [-3.933, 4.417, 11.464], [-0.039, 4.604, 11.493], [-5.833, 1.156, 11.519], [-11.501, -2.141, 11.606], [-5.979, 4.358, 13.32], [-4.051, -0.269, 13.429], [-8.738, 3.036, 13.421], [-13.138, -0.404, 13.523], [-1.545, 0.906, 13.59], [-10.527, 0.952, 13.515], [-7.863, -0.272, 13.652], [-12.429, 2.978, 13.979], [-3.337, 3.029, 13.991], [-5.939, 1.838, 13.982], [-10.458, -1.523, 14.088], [-1.49, 5.112, 14.121], [-7.808, 1.898, 15.814], [-3.357, 5.278, 15.936], [-12.26, -1.414, 15.976], [-5.945, 4.051, 16.048], [-1.434, 0.726, 16.22], [-10.44, 0.732, 16.169], [-9.592, 4.082, 16.633], [-0.593, 4.125, 16.674], [-5.111, 0.788, 16.579], [-7.717, -0.46, 16.699], [-12.173, 2.898, 16.866], [-3.198, 2.918, 16.823], [-9.476, -0.24, 18.595], [-0.497, 6.411, 18.678], [-5.027, 3.112, 18.573], [-7.59, 1.872, 18.676], [-12.06, -1.462, 18.818], [-3.086, 5.2, 18.758], [-11.246, 1.939, 19.409], [-2.289, 1.943, 19.352], [-6.778, -1.387, 19.266], [-9.37, 4.058, 19.48], [-0.344, 4.033, 19.53], [-4.881, 0.737, 19.415], [-11.123, -2.398, 21.385], [-2.168, 4.225, 21.275], [-6.663, 0.914, 21.216], [-9.247, -0.268, 21.449], [-0.275, 6.348, 21.531], [-4.771, 3.03, 21.441]]}, "structure_relaxed_in_r2scan": {"lattice_angstrom": [[0.0, 6.662, 0.0], [-13.463, -3.331, 0.0], [-5.279, 0.424, 38.134]], "species": ["Sc", "Sc", "Sc", "Ga", "Ga", "Ga", "Ga", "Ga", "Ga", "Sc", "Sc", "Ga", "Ga", "Sc", "Sc", "Sc", "Sc", "Ga", "Si", "Si", "Si", "Si", "Si", "Si", "Si", "Si", "Si", "Si", "Si", "Si", "Si", "Si", "Si", "Si", "Si", "Si", "Si", "Si", "Si", "Si", "Si", "Si", "Si", "Si", "Si", "Si", "Si", "Si", "Si", "Si", "Si", "Si", "Si", "Si", "Si", "Si", "Si", "Si", "Si", "Si", "Si", "Si", "Si", "Si", "Si", "Si", "Si", "Si", "Si", "Si", "Si", "Si", "Si", "Si", "Si", "Si", "Si", "Si", "Si", "Si", "Si", "Si", "Si", "Si", "Si", "Si", "Si", "Si", "Si", "Si", "Si", "Si", "Si", "Si", "Si", "Si", "Si", "Si", "Si", "Si", "Si", "Si", "Si", "Si", "Si", "Si", "Si", "Si", "Si", "Si", "Si", "Si", "Si", "Si", "Si", "Si", "Si", "Si", "Si", "Si", "Si", "Si", "Si", "Si", "Si", "Si", "Si", "Si", "Si", "Si", "Ga", "Sc", "Sc", "Sc", "Si", "Ga", "Sc", "Sc", "Sc", "Ga", "Ga", "Ga", "Ga", "Ga", "Ga", "Sc", "Sc", "Sc", "Sc", "Sc", "Sc", "Ga", "Ga", "Ga", "Ga", "Ga", "Ga", "Sc", "Sc", "Sc", "Sc", "Sc", "Sc", "Ga", "Ga", "Ga", "Ga", "Ga", "Ga", "Sc", "Sc", "Sc"], "cartesian_positions_angstrom": [[-12.128, 2.644, -16.239], [-3.131, 2.624, -16.233], [-7.606, -0.682, -16.112], [-1.303, 4.77, -15.992], [-10.189, -1.895, -15.938], [-5.751, 1.462, -15.844], [-12.065, -1.742, -14.143], [-3.094, 4.878, -14.131], [-7.571, 1.491, -14.005], [-10.177, 0.322, -14.017], [-1.113, 0.395, -14.049], [-11.983, 2.435, -13.626], [-3.012, 2.421, -13.567], [-5.648, 3.629, -13.671], [-0.427, 3.762, -13.523], [-4.77, 0.332, -13.443], [-9.487, 3.625, -13.432], [-7.528, -1.05, -13.401], [-1.947, 5.498, -11.602], [-7.657, 2.186, -11.541], [-13.453, -1.276, -11.501], [-9.581, -1.084, -11.464], [-11.519, 2.18, -11.318], [-5.853, -1.171, -11.372], [-3.883, 2.194, -11.324], [-11.553, -0.085, -10.62], [-1.892, 3.276, -10.654], [-0.042, 6.567, -10.58], [-3.849, -0.083, -10.616], [-9.561, 3.335, -10.588], [-5.815, 3.294, -10.562], [-7.716, 0.022, -10.529], [-11.549, -0.007, -8.257], [-1.905, 3.354, -8.276], [-0.019, 6.664, -8.227], [-3.849, -0.006, -8.251], [-9.602, 3.346, -8.236], [-5.777, 3.336, -8.215], [-7.7, 0.024, -8.195], [-11.546, -2.221, -7.466], [-1.931, 1.128, -7.47], [-13.458, 1.111, -7.454], [-3.834, 4.435, -7.468], [-9.635, 1.115, -7.458], [-7.691, 4.456, -7.447], [-5.766, 1.11, -7.453], [-7.693, 4.442, -5.104], [-3.846, 4.442, -5.104], [-5.77, 1.11, -5.104], [0.0, 4.442, -5.104], [-1.923, 1.11, -5.104], [-9.616, 1.11, -5.104], [-11.539, -2.221, -5.104], [-5.77, -1.11, -4.318], [-1.923, 5.552, -4.318], [-3.846, 2.221, -4.318], [-11.539, 2.221, -4.318], [0.0, 2.221, -4.318], [-7.693, 2.221, -4.318], [-9.616, -1.11, -4.318], [-5.77, -1.11, -1.963], [-1.923, 5.552, -1.963], [-3.846, 2.221, -1.963], [-11.539, 2.221, -1.963], [0.0, 2.221, -1.963], [-7.693, 2.221, -1.963], [-9.616, -1.11, -1.963], [-3.846, 0.0, -1.178], [0.0, 6.662, -1.178], [-1.923, 3.331, -1.178], [-9.616, 3.331, -1.178], [-11.539, 0.0, -1.178], [-5.77, 3.331, -1.178], [-7.693, 0.0, -1.178], [-3.846, 0.0, 1.178], [0.0, 6.662, 1.178], [-1.923, 3.331, 1.178], [-9.616, 3.331, 1.178], [-11.539, 0.0, 1.178], [-5.77, 3.331, 1.178], [-7.693, 0.0, 1.178], [-1.923, 1.11, 1.963], [-11.539, -2.221, 1.963], [0.0, 4.442, 1.963], [-7.693, 4.442, 1.963], [-9.616, 1.11, 1.963], [-3.846, 4.442, 1.963], [-5.77, 1.11, 1.963], [-1.923, 1.11, 4.318], [-11.539, -2.221, 4.318], [0.0, 4.442, 4.318], [-7.693, 4.442, 4.318], [-9.616, 1.11, 4.318], [-3.846, 4.442, 4.318], [-5.77, 1.11, 4.318], [0.0, 2.221, 5.104], [-9.616, -1.11, 5.104], [-11.539, 2.221, 5.104], [-5.77, -1.11, 5.104], [-7.693, 2.221, 5.104], [-1.923, 5.552, 5.104], [-3.846, 2.221, 5.104], [-5.771, -1.122, 7.448], [-7.694, 2.223, 7.452], [-3.828, 2.218, 7.46], [-9.626, -1.102, 7.462], [-0.005, 2.226, 7.452], [-11.529, 2.205, 7.464], [-1.919, 5.551, 7.471], [-5.762, 3.31, 8.197], [-7.687, -0.003, 8.213], [-13.44, 3.334, 8.214], [-3.861, -0.011, 8.24], [-9.613, 3.34, 8.243], [-11.554, -0.02, 8.264], [-1.914, 3.335, 8.271], [-5.747, 3.319, 10.53], [-7.653, 0.042, 10.557], [-13.402, -3.237, 10.563], [-3.913, -0.003, 10.595], [-9.618, 3.413, 10.602], [-11.562, 0.051, 10.635], [-1.913, 3.428, 10.643], [-1.93, 1.138, 11.302], [-9.583, 1.142, 11.32], [-7.618, 4.504, 11.361], [-3.894, 4.424, 11.488], [0.021, 4.61, 11.48], [-5.819, 1.158, 11.541], [-11.509, -2.154, 11.6], [-6.028, 4.399, 13.408], [-4.051, -0.267, 13.451], [-8.813, 3.037, 13.416], [-13.185, -0.418, 13.52], [-1.558, 0.903, 13.57], [-10.565, 0.95, 13.529], [-7.889, -0.26, 13.638], [-12.458, 2.963, 14.041], [-3.362, 3.034, 14.035], [-5.962, 1.867, 13.998], [-10.477, -1.506, 14.094], [-1.512, 5.127, 14.168], [-7.81, 1.912, 15.816], [-3.371, 5.284, 15.949], [-12.274, -1.392, 15.967], [-5.95, 4.057, 16.11], [-1.45, 0.749, 16.221], [-10.437, 0.758, 16.201], [-9.609, 4.095, 16.618], [-0.63, 4.138, 16.667], [-5.149, 0.796, 16.596], [-7.738, -0.446, 16.72], [-12.188, 2.909, 16.883], [-3.214, 2.918, 16.832], [-9.47, -0.232, 18.624], [-0.51, 6.425, 18.68], [-5.003, 3.101, 18.61], [-7.576, 1.874, 18.684], [-12.039, -1.464, 18.843], [-3.089, 5.195, 18.795], [-11.269, 1.927, 19.427], [-2.291, 1.935, 19.346], [-6.801, -1.394, 19.269], [-9.374, 4.035, 19.475], [-0.373, 4.031, 19.508], [-4.874, 0.712, 19.441], [-11.111, -2.416, 21.388], [-2.154, 4.217, 21.291], [-6.658, 0.899, 21.233], [-9.237, -0.296, 21.477], [-0.237, 6.331, 21.546], [-4.739, 3.007, 21.458]]}}, {"contact_face": "(111)", "contact_strains_percent": [2.3, -1.1], "area_angstrom2": 89.7, "formula": "Ga29Sc30Si113", "electron_barrier_eV": 0.35, "hole_barrier_eV": 0.77, "interface_energy_J_per_m2": 0.49, "k_mesh": [4, 2, 1], "largest_force_eV_per_angstrom": 0.058, "relaxation_settled": true, "thickest_mixed_layer_angstrom": 0.2, "contact_atoms": 59, "contact_atoms_over_3.6_angstrom_from_the_semiconductors": 35, "structure_from_the_learned_potential": {"lattice_angstrom": [[0.0, 6.662, 0.0], [-13.463, -3.331, 0.0], [-0.214, 1.945, 38.016]], "species": ["Sc", "Sc", "Sc", "Ga", "Ga", "Ga", "Ga", "Ga", "Ga", "Sc", "Sc", "Ga", "Sc", "Ga", "Si", "Sc", "Sc", "Sc", "Si", "Si", "Si", "Si", "Si", "Si", "Si", "Si", "Si", "Si", "Si", "Si", "Si", "Si", "Si", "Si", "Si", "Si", "Si", "Si", "Si", "Si", "Si", "Si", "Si", "Si", "Si", "Si", "Si", "Si", "Si", "Si", "Si", "Si", "Si", "Si", "Si", "Si", "Si", "Si", "Si", "Si", "Si", "Si", "Si", "Si", "Si", "Si", "Si", "Si", "Si", "Si", "Si", "Si", "Si", "Si", "Si", "Si", "Si", "Si", "Si", "Si", "Si", "Si", "Si", "Si", "Si", "Si", "Si", "Si", "Si", "Si", "Si", "Si", "Si", "Si", "Si", "Si", "Si", "Si", "Si", "Si", "Si", "Si", "Si", "Si", "Si", "Si", "Si", "Si", "Si", "Si", "Si", "Si", "Si", "Si", "Si", "Si", "Si", "Si", "Si", "Si", "Si", "Si", "Si", "Si", "Si", "Si", "Si", "Si", "Si", "Si", "Sc", "Sc", "Sc", "Sc", "Ga", "Ga", "Ga", "Sc", "Sc", "Ga", "Ga", "Ga", "Ga", "Ga", "Ga", "Sc", "Sc", "Sc", "Sc", "Sc", "Sc", "Ga", "Ga", "Ga", "Ga", "Ga", "Ga", "Sc", "Sc", "Sc", "Sc", "Sc", "Sc", "Ga", "Ga", "Ga", "Ga", "Ga", "Ga", "Sc", "Sc", "Sc"], "cartesian_positions_angstrom": [[-11.758, 1.282, -16.159], [-7.282, 4.651, -16.174], [-2.777, 1.361, -16.14], [-4.674, -0.777, -15.948], [-0.127, 2.485, -15.895], [-9.086, 2.518, -15.889], [-7.207, 2.468, -14.039], [-2.791, 5.794, -14.046], [-11.775, -0.921, -13.985], [-4.603, 3.64, -13.983], [-9.154, 0.258, -13.933], [-11.762, 1.621, -13.564], [-0.224, 0.327, -13.717], [-7.122, -1.628, -13.52], [-2.805, 1.639, -13.518], [-1.002, 3.661, -13.529], [-5.296, 0.44, -13.475], [-9.833, 3.624, -13.381], [-7.742, 2.159, -11.568], [-1.897, 5.544, -11.551], [-13.319, -1.122, -11.478], [-9.632, -1.072, -11.449], [-3.749, 2.116, -11.382], [-5.83, -1.264, -11.376], [-11.55, 2.23, -11.281], [-5.773, 3.184, -10.666], [-3.849, -0.128, -10.639], [-1.824, 3.314, -10.632], [-7.71, -0.041, -10.602], [-0.029, 0.027, -10.587], [-9.59, 3.364, -10.58], [-11.497, 0.001, -10.502], [-5.754, 3.295, -8.281], [-3.859, -0.025, -8.264], [-1.892, 3.351, -8.263], [-7.689, 0.019, -8.246], [-0.017, 0.029, -8.233], [-9.598, 3.347, -8.227], [-11.532, 0.013, -8.182], [-3.84, 4.423, -7.479], [-1.941, 1.124, -7.473], [-7.664, 4.451, -7.477], [-5.763, 1.098, -7.459], [-11.539, -2.212, -7.454], [-13.456, 1.134, -7.451], [-9.604, 1.12, -7.448], [-7.693, 4.442, -5.104], [-3.846, 4.442, -5.104], [-5.77, 1.11, -5.104], [0.0, 4.442, -5.104], [-1.923, 1.11, -5.104], [-9.616, 1.11, -5.104], [-11.539, -2.221, -5.104], [-5.77, -1.11, -4.318], [-1.923, 5.552, -4.318], [-3.846, 2.221, -4.318], [-11.539, 2.221, -4.318], [0.0, 2.221, -4.318], [-7.693, 2.221, -4.318], [-9.616, -1.11, -4.318], [-5.77, -1.11, -1.963], [-1.923, 5.552, -1.963], [-3.846, 2.221, -1.963], [-11.539, 2.221, -1.963], [0.0, 2.221, -1.963], [-7.693, 2.221, -1.963], [-9.616, -1.11, -1.963], [-3.846, 0.0, -1.178], [0.0, 6.662, -1.178], [-1.923, 3.331, -1.178], [-9.616, 3.331, -1.178], [-11.539, 0.0, -1.178], [-5.77, 3.331, -1.178], [-7.693, 0.0, -1.178], [-3.846, 0.0, 1.178], [0.0, 6.662, 1.178], [-1.923, 3.331, 1.178], [-9.616, 3.331, 1.178], [-11.539, 0.0, 1.178], [-5.77, 3.331, 1.178], [-7.693, 0.0, 1.178], [-1.923, 1.11, 1.963], [-11.539, -2.221, 1.963], [0.0, 4.442, 1.963], [-7.693, 4.442, 1.963], [-9.616, 1.11, 1.963], [-3.846, 4.442, 1.963], [-5.77, 1.11, 1.963], [-1.923, 1.11, 4.318], [-11.539, -2.221, 4.318], [0.0, 4.442, 4.318], [-7.693, 4.442, 4.318], [-9.616, 1.11, 4.318], [-3.846, 4.442, 4.318], [-5.77, 1.11, 4.318], [0.0, 2.221, 5.104], [-9.616, -1.11, 5.104], [-11.539, 2.221, 5.104], [-5.77, -1.11, 5.104], [-7.693, 2.221, 5.104], [-1.923, 5.552, 5.104], [-3.846, 2.221, 5.104], [-7.707, 2.21, 7.442], [-3.842, 2.203, 7.452], [-5.766, -1.124, 7.456], [-9.637, -1.129, 7.464], [-11.549, 2.226, 7.462], [-0.012, 2.226, 7.483], [-1.909, 5.536, 7.485], [-5.775, 3.309, 8.172], [-7.708, -0.016, 8.208], [-3.836, -0.018, 8.243], [-9.621, 3.309, 8.241], [-11.547, 0.018, 8.247], [-1.948, 3.314, 8.287], [-13.453, -3.318, 8.29], [-5.808, 3.337, 10.488], [-7.727, -0.016, 10.552], [-3.837, 0.002, 10.601], [-9.602, 3.378, 10.596], [-11.533, 0.137, 10.612], [-1.998, 3.396, 10.668], [-13.473, -3.221, 10.682], [-5.789, 1.115, 11.318], [-7.666, 4.424, 11.405], [-11.483, -2.068, 11.381], [-0.041, 4.521, 11.428], [-3.995, 4.478, 11.458], [-9.587, 1.173, 11.526], [-1.958, 1.148, 11.561], [-7.62, -0.274, 13.339], [-12.205, 2.894, 13.464], [-3.066, 2.964, 13.523], [-3.787, -0.213, 13.604], [-1.33, 5.022, 13.605], [-10.395, -1.68, 13.614], [-5.77, 1.742, 13.627], [-8.278, 3.182, 13.845], [-12.818, -0.196, 13.915], [-5.641, 4.351, 13.918], [-10.189, 0.963, 13.979], [-1.19, 0.965, 14.034], [-8.144, 1.035, 15.806], [-3.662, 4.427, 15.82], [-12.54, -2.306, 15.864], [-9.92, -1.077, 16.163], [-5.457, 2.308, 16.155], [-0.951, 5.58, 16.183], [-1.821, 2.291, 16.568], [-10.799, 2.226, 16.537], [-6.306, -1.068, 16.479], [-3.71, 0.132, 16.676], [-12.674, 0.08, 16.771], [-8.18, 3.43, 16.707], [-1.926, -0.044, 18.527], [-10.89, -0.097, 18.586], [-6.426, 3.269, 18.554], [-3.824, 4.48, 18.661], [-12.793, -2.215, 18.717], [-8.313, 1.138, 18.664], [-13.604, 1.069, 19.307], [-9.107, -2.273, 19.297], [-4.635, 1.089, 19.246], [-2.062, 2.309, 19.425], [-11.012, 2.284, 19.394], [-6.533, -1.016, 19.364], [-13.718, -1.242, 21.244], [-9.245, 2.088, 21.226], [-4.746, -1.199, 21.185], [-2.147, -0.007, 21.384], [-11.128, -0.037, 21.466], [-6.639, 3.32, 21.409]]}, "structure_relaxed_in_r2scan": {"lattice_angstrom": [[0.0, 6.662, 0.0], [-13.463, -3.331, 0.0], [-0.243, 1.924, 38.148]], "species": ["Sc", "Sc", "Sc", "Ga", "Ga", "Ga", "Ga", "Ga", "Ga", "Sc", "Sc", "Ga", "Sc", "Ga", "Si", "Sc", "Sc", "Sc", "Si", "Si", "Si", "Si", "Si", "Si", "Si", "Si", "Si", "Si", "Si", "Si", "Si", "Si", "Si", "Si", "Si", "Si", "Si", "Si", "Si", "Si", "Si", "Si", "Si", "Si", "Si", "Si", "Si", "Si", "Si", "Si", "Si", "Si", "Si", "Si", "Si", "Si", "Si", "Si", "Si", "Si", "Si", "Si", "Si", "Si", "Si", "Si", "Si", "Si", "Si", "Si", "Si", "Si", "Si", "Si", "Si", "Si", "Si", "Si", "Si", "Si", "Si", "Si", "Si", "Si", "Si", "Si", "Si", "Si", "Si", "Si", "Si", "Si", "Si", "Si", "Si", "Si", "Si", "Si", "Si", "Si", "Si", "Si", "Si", "Si", "Si", "Si", "Si", "Si", "Si", "Si", "Si", "Si", "Si", "Si", "Si", "Si", "Si", "Si", "Si", "Si", "Si", "Si", "Si", "Si", "Si", "Si", "Si", "Si", "Si", "Si", "Sc", "Sc", "Sc", "Sc", "Ga", "Ga", "Ga", "Sc", "Sc", "Ga", "Ga", "Ga", "Ga", "Ga", "Ga", "Sc", "Sc", "Sc", "Sc", "Sc", "Sc", "Ga", "Ga", "Ga", "Ga", "Ga", "Ga", "Sc", "Sc", "Sc", "Sc", "Sc", "Sc", "Ga", "Ga", "Ga", "Ga", "Ga", "Ga", "Sc", "Sc", "Sc"], "cartesian_positions_angstrom": [[-11.8, 1.284, -16.18], [-7.287, 4.638, -16.234], [-2.826, 1.352, -16.187], [-4.713, -0.777, -16.076], [-0.203, 2.49, -15.897], [-9.146, 2.507, -15.906], [-7.319, 2.414, -14.067], [-2.909, 5.733, -14.104], [-11.882, -0.969, -14.022], [-4.71, 3.589, -14.123], [-9.305, 0.17, -14.038], [-11.91, 1.572, -13.554], [-0.35, 0.283, -13.74], [-7.286, -1.702, -13.543], [-2.968, 1.532, -13.549], [-1.188, 3.589, -13.513], [-5.432, 0.324, -13.645], [-9.938, 3.571, -13.398], [-7.708, 2.188, -11.576], [-1.851, 5.563, -11.538], [-13.346, -1.138, -11.491], [-9.599, -1.08, -11.475], [-3.719, 2.168, -11.388], [-5.801, -1.21, -11.411], [-11.542, 2.216, -11.279], [-5.76, 3.234, -10.667], [-3.798, -0.096, -10.644], [-1.808, 3.339, -10.597], [-7.698, -0.019, -10.605], [-0.003, 0.013, -10.553], [-9.576, 3.354, -10.584], [-11.498, -0.03, -10.535], [-5.739, 3.309, -8.281], [-3.844, -0.01, -8.27], [-1.883, 3.359, -8.244], [-7.685, 0.025, -8.243], [0.001, 0.035, -8.212], [-9.593, 3.345, -8.228], [-11.533, 0.01, -8.206], [-3.83, 4.439, -7.475], [-1.93, 1.125, -7.465], [-7.658, 4.449, -7.478], [-5.756, 1.104, -7.462], [-11.526, -2.209, -7.449], [-13.444, 1.135, -7.445], [-9.607, 1.115, -7.452], [-7.693, 4.442, -5.104], [-3.846, 4.442, -5.104], [-5.77, 1.11, -5.104], [0.0, 4.442, -5.104], [-1.923, 1.11, -5.104], [-9.616, 1.11, -5.104], [-11.539, -2.221, -5.104], [-5.77, -1.11, -4.318], [-1.923, 5.552, -4.318], [-3.846, 2.221, -4.318], [-11.539, 2.221, -4.318], [0.0, 2.221, -4.318], [-7.693, 2.221, -4.318], [-9.616, -1.11, -4.318], [-5.77, -1.11, -1.963], [-1.923, 5.552, -1.963], [-3.846, 2.221, -1.963], [-11.539, 2.221, -1.963], [0.0, 2.221, -1.963], [-7.693, 2.221, -1.963], [-9.616, -1.11, -1.963], [-3.846, 0.0, -1.178], [0.0, 6.662, -1.178], [-1.923, 3.331, -1.178], [-9.616, 3.331, -1.178], [-11.539, 0.0, -1.178], [-5.77, 3.331, -1.178], [-7.693, 0.0, -1.178], [-3.846, 0.0, 1.178], [0.0, 6.662, 1.178], [-1.923, 3.331, 1.178], [-9.616, 3.331, 1.178], [-11.539, 0.0, 1.178], [-5.77, 3.331, 1.178], [-7.693, 0.0, 1.178], [-1.923, 1.11, 1.963], [-11.539, -2.221, 1.963], [0.0, 4.442, 1.963], [-7.693, 4.442, 1.963], [-9.616, 1.11, 1.963], [-3.846, 4.442, 1.963], [-5.77, 1.11, 1.963], [-1.923, 1.11, 4.318], [-11.539, -2.221, 4.318], [0.0, 4.442, 4.318], [-7.693, 4.442, 4.318], [-9.616, 1.11, 4.318], [-3.846, 4.442, 4.318], [-5.77, 1.11, 4.318], [0.0, 2.221, 5.104], [-9.616, -1.11, 5.104], [-11.539, 2.221, 5.104], [-5.77, -1.11, 5.104], [-7.693, 2.221, 5.104], [-1.923, 5.552, 5.104], [-3.846, 2.221, 5.104], [-7.687, 2.226, 7.444], [-3.847, 2.216, 7.444], [-5.767, -1.107, 7.449], [-9.632, -1.109, 7.467], [-11.539, 2.244, 7.458], [-0.004, 2.234, 7.476], [-1.901, 5.552, 7.472], [-5.764, 3.334, 8.195], [-7.701, 0.001, 8.217], [-3.833, -0.01, 8.211], [-9.604, 3.319, 8.232], [-11.545, 0.034, 8.25], [-1.945, 3.32, 8.255], [-13.446, -3.31, 8.285], [-5.778, 3.394, 10.521], [-7.704, 0.01, 10.566], [-3.812, 0.038, 10.552], [-9.572, 3.378, 10.586], [-11.508, 0.133, 10.617], [-1.985, 3.383, 10.613], [-13.48, -3.216, 10.673], [-5.747, 1.15, 11.285], [-7.67, 4.448, 11.453], [-11.462, -2.078, 11.369], [-0.044, 4.502, 11.418], [-3.929, 4.524, 11.459], [-9.578, 1.177, 11.552], [-1.954, 1.153, 11.553], [-7.484, -0.168, 13.364], [-12.034, 3.061, 13.565], [-2.853, 3.083, 13.514], [-3.644, -0.165, 13.65], [-1.102, 5.175, 13.572], [-10.166, -1.558, 13.548], [-5.562, 1.846, 13.56], [-8.108, 3.27, 13.991], [-12.686, -0.135, 14.088], [-5.528, 4.411, 14.004], [-10.078, 1.026, 14.032], [-1.046, 1.048, 14.079], [-8.215, 0.986, 15.873], [-3.693, 4.36, 15.861], [-12.624, -2.377, 16.032], [-10.056, -1.128, 16.22], [-5.545, 2.235, 16.163], [-1.044, 5.52, 16.198], [-1.876, 2.163, 16.626], [-10.857, 2.153, 16.643], [-6.377, -1.16, 16.531], [-3.779, 0.046, 16.736], [-12.751, 0.014, 16.898], [-8.272, 3.371, 16.812], [-2.01, -0.132, 18.627], [-10.979, -0.144, 18.705], [-6.503, 3.197, 18.605], [-3.922, 4.405, 18.711], [-12.889, -2.257, 18.866], [-8.405, 1.093, 18.745], [-13.664, 1.036, 19.394], [-9.175, -2.316, 19.371], [-4.697, 1.034, 19.244], [-2.124, 2.262, 19.488], [-11.088, 2.253, 19.501], [-6.601, -1.072, 19.416], [-13.819, -1.262, 21.368], [-9.321, 2.055, 21.298], [-4.824, -1.243, 21.222], [-2.248, -0.022, 21.482], [-11.219, -0.056, 21.577], [-6.735, 3.292, 21.448]]}}], "notes_on_the_results": {"notes": ["in 2 of its 4 cells the two crystals have mixed, so the interface isn't abrupt: the barrier there is that of the mixed layer found, and not of the contact's own crystal and face, and the interface energy includes the heat of that reaction, as far as this thin cell and short search let it go", "the search could add or remove atoms at the chemical potentials given, as if from a reservoir, and the interface energy includes what that gained; had the two crystals been their only source, with pure elements left over, the same cells would give 0.69 J/m², or less if those elements reacted in turn"]}, "run_times": ["structure search with the learned potential PET-MAD, 6 runs (172 to 203 atoms): 494 to 1,072 s each on 16 vCPUs (AMD EPYC, Intel Xeon).", "r²SCAN relaxation in our DFT code, 4 runs (172 to 203 atoms): 194 to 353 s each on 16 vCPUs (AMD EPYC, Intel Xeon).", "r²SCAN single point in our DFT code (203 atoms): 840 s on 16 vCPUs (AMD EPYC).", "r²SCAN single point in our DFT code, 3 runs (172 to 200 atoms): 101 to 141 s each on 16 vCPUs (AMD EPYC)."]}